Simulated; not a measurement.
{"formula": "NdSeF", "space_group": "P4/nmm", "property": "refractive index and optical absorption", "method": {"name": "r²SCAN by independent particles, moved to HSE06's gap, without excitons, local fields, phonons or spin–orbit coupling", "program": "our DFT code"}, "notes": ["The 4f electrons of Nd are held in the core, so every transition from or to them is missing, and the real crystal can absorb light below these onsets.", "The onsets share the error of HSE06's gap. In our tests on six semiconductors with 4f electrons in the core, HSE06's gap was narrower than the measured one, mostly an edge of absorption, by 0.35 eV on average and by up to 0.6.", "The remaining notes are on the crystal's structure and ground state.", "Nd is calculated as trivalent, with its 4f electrons held in the core, so their moment and levels are left out. Its PAW file is pslibrary's, regenerated with an added f projector that was set by agreement with VASP.", "The gap in r²SCAN is typically 20 to 30% too narrow, by our tests."], "caution": "Some of these results are doubtful; see the notes after them.", "values": {"refractive_index_at_long_wavelengths": 2.47, "electronic_permittivity": 6.1, "refractive_index_at_589_nm": 2.67, "refractive_index_at_589_nm_by_polarisation": {"across c": 2.78, "along c": 2.44}, "birefringence_at_long_wavelengths": 0.207, "birefringence_at_589_nm": 0.331, "abbe_number": null, "onset_of_direct_absorption_at_1_per_μm_eV": 2.14, "onset_above_band_gap_eV": 0.4, "onset_of_direct_absorption_at_10_per_μm_eV": 3.84, "direct_absorption_at_589_nm_per_μm": 0.84, "efficiency_of_an_ideal_solar_cell_0.5_μm_thick_by_direct_absorption_percent": 17.2}, "structure": {"origin_choice": 2, "cell": {"a": 4.042, "c": 7.156}, "sites": [["Nd", "2c", 0.25, 0.25, 0.2168], ["Se", "2c", 0.25, 0.25, 0.6474], ["F", "2a", 0.75, 0.25, 0]], "relaxed_in": "r²SCAN", "starting_structure": "a calculated one from the Materials Project"}, "ground_state": {"method": "r²SCAN", "program": "our DFT code", "energy_above_hull_meV_per_atom": 0, "magnetic_order_without_4f_moments": "none"}, "notes_on_the_results": {"notes": ["Every transition is moved up by 0.37 eV, which makes the least direct gap 1.74 eV, as in HSE06. That is also its band gap.", "The transition across r²SCAN's least direct gap, at Γ, is forbidden or nearly so: its Kane energy 2|p|²/m is under 0.01 eV. The first transition at that point whose mean Kane energy is 1 eV or more lies 1.62 eV higher.", "Direct absorption that is under 1 per μm, but can still matter in a thick piece, begins at the least direct gap of 1.74 eV.", "Some polarisation reaches 1 per μm at 2.08 eV, and at 3.17 eV all of them do, a spread of 1.09 eV. By axis, it is first reached at 2.08 eV across c and 3.17 eV along c.", "Up to 9 eV, the mean ε₂, smoothed, has a peak of 15 at 5.8 eV.", "Light of 589 nm lies above the direct gap, so the index there is the real part of a complex one, which we haven't tested and which can change fast with the wavelength. The mean index rises by 0.0666 from 656 to 486 nm, for an Abbe number of 25.1, which doesn't count, since the crystal absorbs at or near those wavelengths.", "Sunlight (AM1.5G) offers 21.5 mA/cm² above the band gap of 1.74 eV, of which a film 500 nm thick on a mirror, with no reflection at its front, absorbs 13.1. With only the radiative loss of a perfect absorber with that gap, a film's efficiency would be 17.2%.", "The remaining notes are on the crystal's structure and ground state.", "Only estimates put some other structures of this formula higher, so one may still be lower. They rest partly on a stored DFT result in VASP's r²SCAN+rVV10, shifted by a fit to the scale of our DFT code's r²SCAN, and partly on a structure that a learned potential relaxed, and DFT didn't."], "on_the_method": {"known_error": "We have no test with 4f electrons held in the core, and in our tests on 54 other crystals with direct gaps over 1.2 eV, it missed the refractive index measured below the gap by 3% on average."}}, "run_times": {"this_property": ["Our DFT code, HSE06 single point (6 atoms, 128 k-points): 22 s on 16 vCPUs (AMD EPYC).", "Our DFT code, r²SCAN single point with independent-particle optics, 2 runs (6 atoms, 150 k-points): 8 s (1 k-point for the optics, 20 empty bands) and 79 s (34 empty bands) on 4 vCPUs (AMD EPYC).", "Together these used 12 vCPU-minutes."]}}